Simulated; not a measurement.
{"formula": "Rb2CaCl3F", "space_group": "Immm", "property": "refractive index and optical absorption", "method": {"name": "r²SCAN+rVV10 by independent particles, moved to HSE06's gap, without excitons, local fields, phonons or spin–orbit coupling", "program": "dft", "known_error": "In our tests on 54 crystals with direct gaps over 1.2 eV, it missed the refractive index measured below the gap by 3% on average, while Abbe numbers were about a quarter too high, and absorption near the edge was often only half the measured."}, "notes": ["The onsets rest on HSE06's gap, which is too narrow in such halides, and leave out excitons, which lower a real edge and so take back part of that error. In our tests on five, that gap lay from 1.5 eV under the measured edge of absorption to 0.3 above it.", "The remaining notes are on the crystal's structure and ground state.", "The gap of a halide in r²SCAN+rVV10 is typically 25 to 35% too narrow, by our tests."], "values": {"refractive_index_at_long_wavelengths": 1.57, "electronic_permittivity": 2.47, "refractive_index_at_589_nm": 1.59, "refractive_index_at_589_nm_by_polarisation": {"along a": 1.57, "along b": 1.6, "along c": 1.6}, "birefringence_at_long_wavelengths": 0.025, "birefringence_at_589_nm": 0.027, "abbe_number": 53, "onset_of_direct_absorption_at_1_per_μm_eV": 6.74, "onset_above_band_gap_eV": 0.16, "onset_of_direct_absorption_at_10_per_μm_eV": 7.51, "direct_absorption_at_589_nm_per_μm": 0, "efficiency_of_an_ideal_solar_cell_0.5_μm_thick_by_direct_absorption_percent": 0.0}, "structure": {"cell": {"a": 4.363, "b": 5.334, "c": 16.964}, "sites": [["Rb", "4i", 0, 0, 0.3529], ["Ca", "2a", 0, 0, 0], ["Cl", "2d", 0.5, 0, 0.5], ["Cl", "4i", 0, 0, 0.1627], ["F", "2b", 0, 0.5, 0.5]], "relaxed_in": "r²SCAN+rVV10", "starting_structure": "a calculated one from the Alexandria database"}, "ground_state": {"method": "r²SCAN+rVV10", "program": "dft", "energy_above_hull_meV_per_atom": 41, "magnetic_order": "none"}, "notes_on_the_results": {"notes": ["Every transition is moved up by 0.77 eV, which makes the least direct gap 6.58 eV, as in HSE06. That is also its band gap.", "The transition across r²SCAN+rVV10's least direct gap, at Γ, is allowed: its Kane energy 2|p|²/m is 1.40 eV, as a mean over polarisations (4.2 along a, 0.00 along b and 0.00 along c).", "Some polarisation reaches 1 per μm at 6.60 eV, and at 6.80 eV all of them do, a spread of 0.20 eV. By axis, it is first reached at 6.60 eV along a, 6.78 eV along b and 6.80 eV along c.", "Up to 14 eV, the mean ε₂, smoothed by 0.1 eV, has peaks of 3.5 at 9.7 eV, 3.6 at 10.5 eV and 2.5 at 12.0 eV."]}, "run_times": {"this_property": ["HSE06 single point with band energies (7 atoms, 40 k-points, bands at 4 k-points): 15 s on 16 vCPUs (Intel Xeon).", "r²SCAN+rVV10 single point with independent-particle optics (7 atoms, 80 k-points, 40-point k-mesh for the optics, 72 bands, k·p interpolation between the k-points): 24 s on 4 vCPUs (Intel Xeon).", "r²SCAN+rVV10 single point with independent-particle optics (7 atoms, 80 k-points, 1 k-point for the optics, 28 empty bands): 14 s on 4 vCPUs (Intel Xeon).", "Together these used 6.5 vCPU-minutes."]}}